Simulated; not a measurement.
{"formula": "C14H18ClNO3", "space_group": "P-1", "property": "relaxed structure and formation energy", "method": {"name": "r²SCAN+rVV10", "program": "dft", "known_error": "On molecular and organic crystals with hydrogen in our tests, none with a Hubbard U, it put 14 formation energies 0.1 eV per atom below their measured enthalpies, and made volumes 5% too small, on average. Its competing phases and elements may have used any of our builds. Put on one zero, their energies agreed within 0.13 meV per atom in nine of ten, but about one magnetic run in fifty ended in another state."}, "notes": ["The hull is built from a list of measured and predicted phases of these elements, in the same method. Most of those were relaxed by a learned potential and then loosely by DFT, which in a few left the potential's cell as it was.", "The formation energy leaves out zero-point energy, which matters with so much hydrogen, and in our tests those of compounds rich in N–H bonds lay 0.06 to 0.19 eV per atom below their measured enthalpies.", "The cohesive energy is relative to free atoms, and not to free molecules.", "An organic compound can lie far above the hull and still keep, since its bonds change only over high barriers.", "The groups are judged by their atoms' distances, and leave out bonds to metals.", "A label such as C1 counts that element's sites, in the structure's order.", "The formation energy is relative to graphite, H₂ molecules, O₂ molecules, N₂ molecules and Cl₂ molecules.", "Our list of phases has no other structure of this formula, so none was compared.", "In a crystal of molecules, the gap in r²SCAN+rVV10 was typically 35 to 45% narrower than by G₀W₀ in our tests."], "structure": {"cell": {"a": 6.687, "b": 9.869, "c": 11.063, "alpha": 86.61, "beta": 78.77, "gamma": 73.64}, "sites": [["C", "2i", 0.0109, 0.3218, 0.0458], ["C", "2i", 0.0426, 0.3683, 0.1542], ["C", "2i", 0.0678, 0.1291, 0.5555], ["C", "2i", 0.0697, 0.2768, 0.5764], ["C", "2i", 0.1152, 0.1845, 0.0067], ["C", "2i", 0.1807, 0.2793, 0.2251], ["C", "2i", 0.2495, 0.0941, 0.0757], ["C", "2i", 0.2818, 0.3127, 0.5352], ["C", "2i", 0.2843, 0.1408, 0.1837], ["C", "2i", 0.3713, 0.2656, 0.4008], ["C", "2i", 0.4298, 0.2399, 0.6212], ["C", "2i", 0.4251, 0.6935, 0.6517], ["C", "2i", 0.4564, 0.7403, 0.1938], ["C", "2i", 0.4747, 0.628, 0.1032], ["H", "2i", 0.0417, 0.5252, 0.8137], ["H", "2i", 0.077, 0.8911, 0.3928], ["H", "2i", 0.0932, 0.608, 1.0088], ["H", "2i", 0.0716, 0.1173, 0.4573], ["H", "2i", 0.1449, 0.4365, 0.344], ["H", "2i", 0.2094, 0.0518, 0.5768], ["H", "2i", 0.2495, 0.4271, 0.543], ["H", "2i", 0.2932, 0.7851, 0.2394], ["H", "2i", 0.3269, -0.013, 0.0445], ["H", "2i", 0.3, 0.7428, 0.5996], ["H", "2i", 0.3898, 0.0679, 0.236], ["H", "2i", 0.3597, 0.4217, 0.9361], ["H", "2i", 0.3676, 0.7284, 0.7473], ["H", "2i", 0.4034, 0.1509, 0.399], ["H", "2i", 0.395, 0.6766, 0.0278], ["H", "2i", 0.4009, 0.5473, 0.1466], ["H", "2i", 0.4533, 0.579, 0.6501], ["H", "2i", 0.5215, 0.8249, 0.151], ["O", "2i", 0.089, 0.6338, 0.3773], ["O", "2i", 0.4197, 0.3245, 0.7129], ["O", "2i", 0.4613, 0.8815, 0.39], ["N", "2i", 0.2, 0.3298, 0.3342], ["Cl", "2i", 0.0813, 0.1247, 0.8688]], "relaxed_in": "r²SCAN+rVV10", "before_relaxation": {"source": "a measured one from the Crystallography Open Database", "space_group": "P-1", "cell": {"a": 6.916, "b": 10.132, "c": 11.406, "alpha": 87.51, "beta": 80.87, "gamma": 73.37}, "sites": [["C", "2i", 0.0168, 0.3198, 0.0569], ["C", "2i", 0.0484, 0.3648, 0.1622], ["C", "2i", 0.0753, 0.1322, 0.5596], ["C", "2i", 0.0811, 0.2768, 0.5749], ["C", "2i", 0.1183, 0.1879, 0.018], ["C", "2i", 0.1825, 0.2789, 0.2319], ["C", "2i", 0.2502, 0.1008, 0.0846], ["C", "2i", 0.283, 0.3106, 0.5357], ["C", "2i", 0.2838, 0.1456, 0.1902], ["C", "2i", 0.3681, 0.2662, 0.4062], ["C", "2i", 0.4303, 0.2408, 0.62], ["C", "2i", 0.4392, 0.6919, 0.6398], ["C", "2i", 0.4544, 0.734, 0.2001], ["C", "2i", 0.4808, 0.6244, 0.112], ["H", "2i", 0.0208, 0.5458, 0.8122], ["H", "2i", 0.0496, 0.8796, 0.3973], ["H", "2i", 0.073, 0.6215, 0.988], ["H", "2i", 0.0826, 0.114, 0.4769], ["H", "2i", 0.148, 0.414, 0.3498], ["H", "2i", 0.1893, 0.0693, 0.5895], ["H", "2i", 0.2584, 0.4104, 0.5414], ["H", "2i", 0.3119, 0.7677, 0.2351], ["H", "2i", 0.3172, 0.0113, 0.0584], ["H", "2i", 0.3337, 0.7372, 0.5941], ["H", "2i", 0.3749, 0.0862, 0.234], ["H", "2i", 0.3772, 0.4105, 0.9201], ["H", "2i", 0.3949, 0.7181, 0.7217], ["H", "2i", 0.4005, 0.1657, 0.4014], ["H", "2i", 0.4042, 0.6618, 0.0491], ["H", "2i", 0.4324, 0.551, 0.15], ["H", "2i", 0.4672, 0.5939, 0.6325], ["H", "2i", 0.4973, 0.8105, 0.1618], ["O", "2i", 0.0691, 0.6352, 0.3832], ["O", "2i", 0.4214, 0.3247, 0.7083], ["O", "2i", 0.463, 0.8758, 0.3896], ["N", "2i", 0.1997, 0.3273, 0.3399], ["Cl", "2i", 0.0823, 0.1299, 0.8834]]}}, "values": {"formation_energy_eV_per_atom": -0.249, "energy_above_hull_meV_per_atom": 195, "cohesive_energy_eV_per_atom": 4.7, "band_gap_eV": 2.61, "gap_is_direct": false, "least_direct_gap_eV": 2.65, "density_g_per_cm3": 1.37, "volume_Å3_per_atom": 9.28, "magnetic_order": "none", "covalent_groups_of_non_metals_per_formula_unit": {"C14H18ClNO3": 1}, "dimensions_of_bonding": 0, "is_polar": false, "nearest_neighbours_Å": {"H–N": 1.02, "C–H": 1.08, "C–O": 1.21, "C–N": 1.37, "C–C": 1.38, "C–Cl": 1.75}, "neighbours": {"C1, C2, C7 and C9": "1 H at 1.08 to 1.09 Å and 2 C at 1.38 to 1.41 Å (C–C–C 119 to 121°)", "C3, C12 and C14": "3 H at 1.09 Å and 1 C at 1.49 to 1.53 Å", "C4": "1 O at 1.22 Å and 2 C at 1.49 and 1.54 Å", "C5": "2 C at 1.39 Å (121° apart) and 1 Cl at 1.75 Å", "C6": "1 N at 1.37 Å and 2 C at 1.41 Å", "C8": "1 H at 1.09 Å and 3 C (1 at 1.51 and 2 at 1.54 Å)", "C10": "1 H at 1.09 Å, 1 N at 1.46 Å and 2 C at 1.53 and 1.54 Å", "C11": "2 O at 1.21 and 1.33 Å (124° apart) and 1 C at 1.51 Å", "C13": "2 H at 1.09 Å (109° apart), 1 O at 1.45 Å and 1 C at 1.50 Å (O–C–C 108°)", "H1, H2, H3, H4, H6, H7, H8, H9, H10, H11, H12, H13, H14, H15, H16, H17 and H18": "1 C at 1.08 to 1.09 Å", "H5": "1 N at 1.02 Å, facing 1 O at 1.92 Å (N–H···O 169°)", "O1 and O3": "1 C at 1.21 to 1.22 Å", "O2": "2 C at 1.33 and 1.45 Å (115° apart)", "N": "1 H at 1.02 Å and 2 C at 1.37 and 1.46 Å (C–N–C 124°)", "Cl": "1 C at 1.75 Å"}, "lowest_mixture_of_other_formulas": [{"formula": "C", "share_of_atoms": 0.324}, {"formula": "CH4", "space_group": "I-43m", "share_of_atoms": 0.27, "formation_energy_eV_per_atom": -0.258, "structure_is_from": "the Materials Project"}, {"formula": "H2O", "space_group": "R-3", "share_of_atoms": 0.243, "formation_energy_eV_per_atom": -1.067, "structure_is_from": "the Materials Project"}, {"formula": "NH4Cl", "space_group": "P-43m", "share_of_atoms": 0.162, "formation_energy_eV_per_atom": -0.706, "structure_is_from": "the Materials Project"}], "energy_above_that_mixture_meV_per_atom": 195}, "measured": ["Measured at an unlisted temperature: a = 6.916 Å, b = 10.132 Å, c = 11.406 Å, α = 87.51°, β = 80.87° and γ = 73.37° (Rajesh et al., Acta Crystallographica E, 2009; COD 2223019). The relaxed volume is 9.1% smaller. In the measured cell, the relaxed fractional coordinates put every atom but H within 0.18 Å of its measured place, and every H within 0.33 Å. A measured place of H is often rough, above all where it was found with X-rays, which hardly see H and put it too near the atom that it is bonded to."], "notes_on_the_results": {"notes": ["DFT reaches this structure both by itself and after a learned potential has taken the relaxation's first steps. No distortion of lower symmetry was looked for, except any that an order of spins or orbitals brings, so the crystal may be unstable against one.", "Its volume ends 9% smaller than in the measured structure from which it began. The calculation leaves out thermal and zero-point expansion.", "The strongest bonds, judged by their lengths, form separate C₁₄H₁₈O₃NCl groups, and the shortest contact between those is H–O at 1.92 Å. Between atoms other than H it is O–N at 2.92 Å.", "No moments survive from a start with parallel spins.", "The band gap is indirect, from the zone-boundary point k = (0.5, 0, 0.5) to the zone-boundary point k = (0, 0.5, 0). The least direct gap lies at the zone-boundary point k = (0.5, 0.5, 0). Here k is in the reciprocal axes of the conventional cell."]}, "run_times": {"relaxation_and_ground_state": ["The learned potential PET-MAD, first guess at the structure, which DFT may not use (74 atoms): 58 s on 4 vCPUs (AMD EPYC).", "r²SCAN+rVV10 single point, 2 runs (74 atoms, 12 k-points, spin-polarised): 25 to 29 s each on 16 vCPUs (Intel Xeon).", "r²SCAN+rVV10 relaxation, 3 runs (74 atoms): from 39 s (12 k-points, 17 steps) to 56 s (12 k-points, 15 steps) on 16 vCPUs (Intel Xeon), summing to 2.5 min.", "r²SCAN+rVV10 single point with band energies, 2 runs (74 atoms, 16 k-points): 17 s (bands at 60 k-points) and 27 s (bands at 96 k-points) on 16 vCPUs (AMD EPYC).", "Together these used 69 vCPU-minutes."]}}